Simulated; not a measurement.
{"material": "In₀.₂₅Al₀.₇₅N/Al₀.₀₆₂₅Ga₀.₉₃₇₅N on GaN(0001)", "family": "junctions of wurtzite nitrides and oxides", "design": {"substrate": "GaN", "face": "0001", "first": "In0.25Al0.75N", "second": "Al0.0625Ga0.9375N"}, "junction": "In₀.₂₅Al₀.₇₅N/Al₀.₀₆₂₅Ga₀.₉₃₇₅N on GaN(0001)", "substrate": "GaN", "face": "0001", "method": "VASP 6.6.1, with our DFT code for larger cells. Each layer is strained to the substrate's lattice and relaxed in r²SCAN+rVV10. Its band edges are HSE06's, plus the shift that spin–orbit coupling gives the valence edge in r²SCAN. A superlattice of the two, relaxed in r²SCAN, lines them up. An alloy's conduction edge is the centre of its lowest unfolded valley. For the first layer, our DFT code then relaxed the small cell and several random ones of 256 atoms in r²SCAN+rVV10, under the same strain, and calculated their levels in HSE06. The random cells' mean edges take the place of the small cell's. They are lined up with that cell by the mean potential at their atoms. The two programs' energies are matched at the small cell's highest filled and lowest empty levels, and our DFT code's unfolded weights are scaled to match VASP's in the small cell. The superlattice, the spin–orbit shift and the structures that are shown are the small cell's.", "check_against_measurements": {"summary": "Against ten measured wurtzite junctions, all with GaN or ZnO as one side, changes in the barrier for holes were worse than predicting none. That comes from ScAlN on GaN, which missed a second-hand value (Jin et al., 2020, as quoted by Lonergan et al., 2026) by 0.79 eV. Our DFT code gives the same barrier within 0.01, and the cause is unchecked. Scandium was left out of these rules after that was seen. The other nine missed by 0.07 on average, where their measured barriers average only 0.11 and none is over 0.25, so they miss the bar too. Of four barriers for electrons, two came out at about half the measured value, and one at over twice it. Larger barriers are unchecked, and the gaps weren't scored.", "properties": {"barrier for electrons": {"bar": "missed, with only four measured junctions against the six needed, which were 0.18 eV off on barriers that average 0.33", "least_change_taken_as_resolved": "0.35 eV"}, "barrier for holes": {"bar": "missed, with an error in a change of 0.25 eV, or 0.09 without one junction with scandium, where predicting no change has 0.17 and the bar is half of that", "least_change_taken_as_resolved": "0.35 eV"}}, "failed": {"barrier for holes, counting one junction with scandium, which was then left out of the family": "an error in a change of 0.25 eV, against a bar of 0.09 and 0.17 for predicting no change"}}, "limits": "The atoms are at rest and the interfaces abrupt. Each layer is taken as coherent and uniform, whether or not it could be grown so. This method's gaps are mostly too small, by up to about 0.3 eV in cubic III–V compounds, 0.5 in cubic II–VI ones and 0.9 in ZnO, so it can close a narrow gap that is really open. On this polar face the layers' polarisation gives them fields. The barriers are the steps at the interfaces, without those. In the first layer, the small cell lines indium up in a chain, which tends to lift and split its top valence levels. That is why the edges are from larger cells. The splitting and the structures that are shown, the superlattice's too, have the chain, and aren't the random alloy's. The random cells' standard errors are only from the scatter between them, and their edges aren't known to have converged with their size. In the first layer, the highest level of some random cells is a tail state with little of Γ's weight, and their band itself lies lower. The alloy of the second layer has only its small cell. An alloy's small cell can split its top valence bands without any strain, which lifts its valence edge. The small cell also mixes the valleys, so the conduction edge can lie 0.3 eV or more above the cell's lowest level, and is then uncertain by about 0.1. The line-up is the mean over two cuts of the alloy's cell, of which the first is shown. The check against measurements was made without the larger cells, so it doesn't test that step.", "definition": "A barrier is the step in energy that a carrier meets in passing from the first layer into the second, as the mean of the superlattice's two interfaces. For electrons it is the second layer's conduction edge less the first's, and for holes the first layer's valence edge less the second's.", "barriers_eV": {"HSE06": {"electrons": 0.052, "holes": -0.261}, "HSE06 with spin–orbit coupling": {"electrons": 0.052, "holes": -0.266}}, "alignment_as_calculated": "of type II, with electrons in the first layer and holes in the second, whose edges lie 3.29 eV apart, though its smaller barrier is near enough to zero for the method's error to change the type", "fields_along_0001_in_the_superlattices_layers_MV_per_cm": [0.8, -0.3], "first_layer": {"material": "In0.25Al0.75N", "cell": "one special quasirandom structure of 32 atoms, and 12 random cells of 256 for its edges", "unstrained_a_by_Vegards_law_A": 3.212, "mean_strain_in_plane_percent": -0.93, "strain_along_growth_axis_percent": 0.93, "mean_tensile_stress_in_plane_GPa": -3.3, "mean_bond_lengths_A": {"Al–N": 1.905, "In–N": 2.1}, "band_gap_eV": {"HSE06": 3.557, "HSE06 with spin–orbit coupling": 3.56}, "standard_errors_of_the_random_cells_mean_eV": {"valence_edge": 0.025, "conduction_edge": 0.009, "gap": 0.03}, "small_cells_HSE06_valleys_above_its_own_conduction_edge_eV": {"Γ": [0.0], "U": [1.8, 1.79, 1.79], "K": [2.21], "M": [2.65, 2.62, 2.6]}, "small_cells_r2SCAN_splitting_of_top_two_valence_bands_by_strain_and_its_low_symmetry_eV": 0.212, "small_cells_own_highest_level_above_the_valence_edge_eV": 0.071, "structure_before_relaxing": {"cell_A": [[6.364, 0.0, 0.0], [-3.182, 5.511, 0.0], [0.0, 0.0, 10.37]], "symbols": ["In", "N", "Al", "N", "Al", "N", "Al", "N", "Al", "N", "In", "N", "Al", "N", "Al", "N", "Al", "N", "Al", "N", "In", "N", "Al", "N", "Al", "N", "Al", "N", "In", "N", "Al", "N"], "positions_A": [[0.0, 1.837, 1.296], [0.0, 1.837, 3.241], [1.591, 0.919, 3.889], [1.591, 0.919, 0.648], [0.0, 1.837, 6.481], [0.0, 1.837, 8.426], [1.591, 0.919, 9.074], [1.591, 0.919, 5.833], [-1.591, 4.593, 1.296], [-1.591, 4.593, 3.241], [0.0, 3.674, 3.889], [0.0, 3.674, 0.648], [-1.591, 4.593, 6.481], [-1.591, 4.593, 8.426], [0.0, 3.674, 9.074], [0.0, 3.674, 5.833], [3.182, 1.837, 1.296], [3.182, 1.837, 3.241], [4.773, 0.919, 3.889], [4.773, 0.919, 0.648], [3.182, 1.837, 6.481], [3.182, 1.837, 8.426], [4.773, 0.919, 9.074], [4.773, 0.919, 5.833], [1.591, 4.593, 1.296], [1.591, 4.593, 3.241], [3.182, 3.674, 3.889], [3.182, 3.674, 0.648], [1.591, 4.593, 6.481], [1.591, 4.593, 8.426], [3.182, 3.674, 9.074], [3.182, 3.674, 5.833]]}, "structure_after_relaxing": {"cell_A": [[6.364, 0.0, 0.0], [-3.182, 5.511, 0.0], [0.0, 0.0, 10.408]], "symbols": ["In", "N", "Al", "N", "Al", "N", "Al", "N", "Al", "N", "In", "N", "Al", "N", "Al", "N", "Al", "N", "Al", "N", "In", "N", "Al", "N", "Al", "N", "Al", "N", "In", "N", "Al", "N"], "positions_A": [[0.014, 1.835, 1.274], [0.015, 1.711, 3.361], [1.579, 0.891, 3.894], [1.717, 0.845, 0.571], [-0.004, 1.798, 6.531], [-0.014, 1.81, 8.501], [1.592, 0.897, 9.108], [1.482, 0.834, 5.826], [-1.594, 4.614, 1.245], [-1.696, 4.683, 3.125], [-0.018, 3.708, 3.943], [-0.018, 3.819, 0.591], [-1.616, 4.593, 6.532], [-1.632, 4.587, 8.469], [-0.03, 3.68, 9.098], [-0.114, 3.601, 6.071], [3.171, 1.817, 1.283], [3.17, 1.826, 3.239], [4.784, 0.911, 3.844], [4.645, 0.863, 0.628], [3.193, 1.857, 6.5], [3.18, 1.849, 8.637], [4.755, 0.915, 9.172], [4.905, 0.982, 5.718], [1.582, 4.607, 1.238], [1.694, 4.664, 3.147], [3.198, 3.702, 3.767], [3.186, 3.665, 0.696], [1.656, 4.598, 6.568], [1.603, 4.586, 8.69], [3.189, 3.671, 9.203], [3.339, 3.761, 5.649]]}}, "second_layer": {"material": "Al0.0625Ga0.9375N", "cell": "one special quasirandom structure of 32 atoms", "unstrained_a_by_Vegards_law_A": 3.177, "mean_strain_in_plane_percent": 0.16, "strain_along_growth_axis_percent": -0.05, "mean_tensile_stress_in_plane_GPa": 0.8, "mean_bond_lengths_A": {"Al–N": 1.897, "Ga–N": 1.948}, "band_gap_eV": {"HSE06": 3.349, "HSE06 with spin–orbit coupling": 3.346}, "HSE06_valleys_above_conduction_edge_eV": {"Γ": [0.0], "U": [2.1, 2.1, 2.1], "K": [2.98], "M": [3.01, 3.01, 3.01]}, "r2SCAN_splitting_of_top_two_valence_bands_by_strain_and_the_cells_low_symmetry_eV": 0.004, "structure_before_relaxing": {"cell_A": [[6.364, 0.0, 0.0], [-3.182, 5.511, 0.0], [0.0, 0.0, 10.326]], "symbols": ["Al", "N", "Ga", "N", "Ga", "N", "Ga", "N", "Ga", "N", "Ga", "N", "Ga", "N", "Ga", "N", "Ga", "N", "Ga", "N", "Ga", "N", "Ga", "N", "Ga", "N", "Ga", "N", "Ga", "N", "Ga", "N"], "positions_A": [[0.0, 1.837, 1.291], [0.0, 1.837, 3.227], [1.591, 0.919, 3.872], [1.591, 0.919, 0.645], [0.0, 1.837, 6.454], [0.0, 1.837, 8.39], [1.591, 0.919, 9.035], [1.591, 0.919, 5.809], [-1.591, 4.593, 1.291], [-1.591, 4.593, 3.227], [0.0, 3.674, 3.872], [0.0, 3.674, 0.645], [-1.591, 4.593, 6.454], [-1.591, 4.593, 8.39], [0.0, 3.674, 9.035], [0.0, 3.674, 5.809], [3.182, 1.837, 1.291], [3.182, 1.837, 3.227], [4.773, 0.919, 3.872], [4.773, 0.919, 0.645], [3.182, 1.837, 6.454], [3.182, 1.837, 8.39], [4.773, 0.919, 9.035], [4.773, 0.919, 5.809], [1.591, 4.593, 1.291], [1.591, 4.593, 3.227], [3.182, 3.674, 3.872], [3.182, 3.674, 0.645], [1.591, 4.593, 6.454], [1.591, 4.593, 8.39], [3.182, 3.674, 9.035], [3.182, 3.674, 5.809]]}, "structure_after_relaxing": {"cell_A": [[6.364, 0.0, 0.0], [-3.182, 5.511, 0.0], [0.0, 0.0, 10.33]], "symbols": ["Al", "N", "Ga", "N", "Ga", "N", "Ga", "N", "Ga", "N", "Ga", "N", "Ga", "N", "Ga", "N", "Ga", "N", "Ga", "N", "Ga", "N", "Ga", "N", "Ga", "N", "Ga", "N", "Ga", "N", "Ga", "N"], "positions_A": [[-0.0, 1.837, 1.282], [-0.0, 1.837, 3.179], [1.585, 0.922, 3.859], [1.556, 0.939, 0.671], [0.0, 1.837, 6.452], [-0.0, 1.837, 8.399], [1.588, 0.92, 9.043], [1.589, 0.92, 5.811], [-1.59, 4.594, 1.284], [-1.591, 4.593, 3.234], [-0.0, 3.667, 3.859], [0.0, 3.634, 0.671], [-1.589, 4.594, 6.45], [-1.588, 4.594, 8.404], [-0.0, 3.671, 9.043], [-0.0, 3.672, 5.811], [3.182, 1.836, 1.284], [3.182, 1.837, 3.234], [4.779, 0.922, 3.859], [4.808, 0.939, 0.671], [3.182, 1.835, 6.45], [3.182, 1.834, 8.404], [4.776, 0.92, 9.043], [4.775, 0.92, 5.811], [1.59, 4.594, 1.284], [1.591, 4.593, 3.234], [3.182, 3.674, 3.868], [3.182, 3.674, 0.65], [1.589, 4.594, 6.45], [1.588, 4.594, 8.404], [3.182, 3.674, 9.033], [3.182, 3.674, 5.82]]}}, "superlattice_before_relaxing": {"cell_A": [[6.364, 0.0, 0.0], [-3.182, 5.511, 0.0], [0.0, 0.0, 31.108]], "symbols": ["In", "N", "Al", "N", "Al", "N", "Al", "N", "Al", "N", "In", "N", "Al", "N", "Al", "N", "Al", "N", "Al", "N", "In", "N", "Al", "N", "Al", "N", "Al", "N", "In", "N", "Al", "N", "In", "N", "Al", "N", "Al", "N", "In", "N", "Al", "N", "Al", "N", "Al", "N", "Al", "N", "Al", "N", "Ga", "N", "Ga", "N", "Ga", "N", "Ga", "N", "Ga", "N", "Ga", "N", "Ga", "N", "Ga", "N", "Ga", "N", "Ga", "N", "Ga", "N", "Ga", "N", "Ga", "N", "Ga", "N", "Ga", "N", "Al", "N", "Ga", "N", "Ga", "N", "Ga", "N", "Ga", "N", "Ga", "N", "Ga", "N", "Ga", "N"], "positions_A": [[0.014, 1.835, 1.274], [0.015, 1.711, 3.361], [1.579, 0.891, 3.894], [1.717, 0.845, 0.571], [-0.004, 1.798, 6.531], [-0.014, 1.81, 8.501], [1.592, 0.897, 9.108], [1.482, 0.834, 5.826], [-1.594, 4.614, 1.245], [-1.696, 4.683, 3.125], [-0.018, 3.708, 3.943], [-0.018, 3.819, 0.591], [-1.616, 4.593, 6.532], [-1.632, 4.587, 8.469], [-0.03, 3.68, 9.098], [-0.114, 3.601, 6.071], [3.171, 1.817, 1.283], [3.17, 1.826, 3.239], [4.784, 0.911, 3.844], [4.645, 0.863, 0.628], [3.193, 1.857, 6.5], [3.18, 1.849, 8.637], [4.755, 0.915, 9.172], [4.905, 0.982, 5.718], [1.582, 4.607, 1.238], [1.694, 4.664, 3.147], [3.198, 3.702, 3.767], [3.186, 3.665, 0.696], [1.656, 4.598, 6.568], [1.603, 4.586, 8.69], [3.189, 3.671, 9.203], [3.339, 3.761, 5.649], [0.014, 1.835, 11.682], [0.015, 1.711, 13.769], [1.579, 0.891, 14.302], [1.717, 0.845, 10.98], [-1.594, 4.614, 11.653], [-1.696, 4.683, 13.533], [-0.018, 3.708, 14.351], [-0.018, 3.819, 10.999], [3.171, 1.817, 11.691], [3.17, 1.826, 13.647], [4.784, 0.911, 14.252], [4.645, 0.863, 11.036], [1.582, 4.607, 11.646], [1.694, 4.664, 13.555], [3.198, 3.702, 14.175], [3.186, 3.665, 11.104], [-0.0, 1.837, 16.894], [-0.0, 1.837, 18.791], [1.585, 0.922, 19.471], [1.556, 0.939, 16.283], [0.0, 1.837, 22.064], [-0.0, 1.837, 24.011], [1.588, 0.92, 24.656], [1.589, 0.92, 21.423], [-1.59, 4.594, 16.897], [-1.591, 4.593, 18.846], [-0.0, 3.667, 19.471], [-0.0, 3.634, 16.283], [-1.589, 4.594, 22.062], [-1.588, 4.594, 24.016], [-0.0, 3.671, 24.656], [-0.0, 3.672, 21.423], [3.182, 1.836, 16.897], [3.182, 1.837, 18.846], [4.779, 0.922, 19.471], [4.808, 0.939, 16.283], [3.182, 1.835, 22.062], [3.182, 1.834, 24.016], [4.776, 0.92, 24.656], [4.775, 0.92, 21.423], [1.59, 4.594, 16.897], [1.591, 4.593, 18.846], [3.182, 3.674, 19.48], [3.182, 3.674, 16.262], [1.589, 4.594, 22.062], [1.588, 4.594, 24.016], [3.182, 3.674, 24.645], [3.182, 3.674, 21.432], [-0.0, 1.837, 27.224], [-0.0, 1.837, 29.121], [1.585, 0.922, 29.801], [1.556, 0.939, 26.613], [-1.59, 4.594, 27.227], [-1.591, 4.593, 29.177], [-0.0, 3.667, 29.801], [-0.0, 3.634, 26.613], [3.182, 1.836, 27.227], [3.182, 1.837, 29.177], [4.779, 0.922, 29.801], [4.808, 0.939, 26.613], [1.59, 4.594, 27.227], [1.591, 4.593, 29.177], [3.182, 3.674, 29.811], [3.182, 3.674, 26.592]]}, "superlattice_after_relaxing": {"cell_A": [[6.364, 0.0, 0.0], [-3.182, 5.511, 0.0], [0.0, 0.0, 31.108]], "symbols": ["In", "N", "Al", "N", "Al", "N", "Al", "N", "Al", "N", "In", "N", "Al", "N", "Al", "N", "Al", "N", "Al", "N", "In", "N", "Al", "N", "Al", "N", "Al", "N", "In", "N", "Al", "N", "In", "N", "Al", "N", "Al", "N", "In", "N", "Al", "N", "Al", "N", "Al", "N", "Al", "N", "Al", "N", "Ga", "N", "Ga", "N", "Ga", "N", "Ga", "N", "Ga", "N", "Ga", "N", "Ga", "N", "Ga", "N", "Ga", "N", "Ga", "N", "Ga", "N", "Ga", "N", "Ga", "N", "Ga", "N", "Ga", "N", "Al", "N", "Ga", "N", "Ga", "N", "Ga", "N", "Ga", "N", "Ga", "N", "Ga", "N", "Ga", "N"], "positions_A": [[0.019, 1.845, 1.275], [0.025, 1.725, 3.37], [1.588, 0.905, 3.902], [1.739, 0.87, 0.607], [0.002, 1.808, 6.544], [-0.015, 1.814, 8.516], [1.588, 0.899, 9.129], [1.486, 0.841, 5.837], [-1.582, 4.632, 1.251], [-1.688, 4.696, 3.135], [-0.007, 3.721, 3.949], [0.013, 3.842, 0.648], [-1.61, 4.601, 6.547], [-1.632, 4.59, 8.485], [-0.033, 3.681, 9.12], [-0.109, 3.609, 6.08], [3.189, 1.837, 1.298], [3.185, 1.842, 3.253], [4.798, 0.928, 3.864], [4.651, 0.87, 0.627], [3.196, 1.863, 6.517], [3.176, 1.85, 8.654], [4.753, 0.918, 9.184], [4.911, 0.992, 5.737], [1.605, 4.627, 1.269], [1.712, 4.683, 3.171], [3.211, 3.716, 3.788], [3.192, 3.681, 0.708], [1.659, 4.606, 6.583], [1.599, 4.588, 8.706], [3.187, 3.673, 9.216], [3.345, 3.767, 5.669], [-0.002, 1.826, 11.711], [-0.011, 1.693, 13.807], [1.585, 0.899, 14.302], [1.706, 0.842, 11.005], [-1.61, 4.609, 11.68], [-1.724, 4.673, 13.57], [-0.011, 3.712, 14.323], [-0.028, 3.814, 11.026], [3.167, 1.817, 11.698], [3.165, 1.825, 13.646], [4.753, 0.896, 14.288], [4.637, 0.862, 11.043], [1.58, 4.608, 11.653], [1.698, 4.667, 13.555], [3.168, 3.684, 14.213], [3.18, 3.663, 11.112], [-0.011, 1.791, 16.863], [-0.007, 1.799, 18.766], [1.582, 0.907, 19.45], [1.559, 0.91, 16.209], [-0.004, 1.828, 22.041], [-0.0, 1.835, 23.994], [1.585, 0.918, 24.646], [1.588, 0.911, 21.405], [-1.625, 4.582, 16.894], [-1.612, 4.578, 18.839], [-0.006, 3.643, 19.423], [-0.009, 3.621, 16.429], [-1.588, 4.584, 22.041], [-1.585, 4.593, 24.001], [0.0, 3.667, 24.645], [-0.004, 3.659, 21.39], [3.173, 1.826, 16.838], [3.176, 1.825, 18.803], [4.77, 0.907, 19.451], [4.785, 0.909, 16.201], [3.178, 1.823, 22.053], [3.181, 1.829, 24.009], [4.778, 0.918, 24.645], [4.768, 0.911, 21.406], [1.607, 4.583, 16.894], [1.6, 4.578, 18.839], [3.177, 3.651, 19.478], [3.172, 3.663, 16.139], [1.581, 4.583, 22.041], [1.585, 4.593, 24.0], [3.182, 3.675, 24.623], [3.178, 3.66, 21.427], [0.003, 1.845, 27.233], [0.005, 1.852, 29.149], [1.617, 0.928, 29.779], [1.555, 0.945, 26.609], [-1.59, 4.596, 27.214], [-1.592, 4.598, 29.164], [0.009, 3.705, 29.8], [0.004, 3.637, 26.609], [3.187, 1.849, 27.205], [3.191, 1.862, 29.148], [4.761, 0.927, 29.791], [4.816, 0.945, 26.607], [1.598, 4.597, 27.215], [1.608, 4.6, 29.165], [3.189, 3.681, 29.83], [3.185, 3.683, 26.57]]}, "run_times": ["r²SCAN+rVV10 relaxation of the 32-atom cell in our DFT code (32 atoms): 13 s on 16 vCPUs (AMD EPYC).", "HSE06 levels of the 32-atom cell in our DFT code (32 atoms): 23 s on 16 vCPUs (AMD EPYC).", "r²SCAN+rVV10 relaxation of a random cell of 256 atoms in our DFT code, 12 runs (256 atoms): 140 to 280 s each on 32 vCPUs (AMD EPYC, Intel Xeon).", "HSE06 levels of a random cell of 256 atoms in our DFT code, 12 runs (256 atoms): 11 to 18 s each on one H200."]}